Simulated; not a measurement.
{"formula": "Sc2Fe3Si4", "space_group": "P2_1/c", "property": "altermagnetism and spin splitting", "method": {"name": "r²SCAN", "program": "dft", "known_error": "Its classing of a given order agreed with a second analysis for all 137 antiferromagnets in our tests, so it is as sure as the calculated order and structure."}, "notes": ["The remaining notes are on the crystal's structure and ground state.", "r²SCAN puts the magnetic metals Cr, Fe and Co too low in energy beside many of their compounds, so one that has been made can seem unstable, most of all where that element is among its competing phases.", "r²SCAN can give a metal moments that are too large, or that the real one lacks, and can choose the wrong order."], "caution": "Some of these results are doubtful; see the notes after them.", "values": {"is_altermagnet": false, "largest_spin_moment_within_a_sphere_μB": 1.63, "best_other_order_less_best_altermagnet_meV_per_magnetic_atom": null}, "structure": {"cell": {"a": 6.26, "b": 6.453, "c": 6.427, "beta": 109.39}, "sites": [["Sc", "4e", 0.3105, 0.1787, 0.4453], ["Fe", "2a", 0, 0, 0], ["Fe", "4e", 0.2628, 0.6223, 0.2385], ["Si", "4e", 0.0297, 0.6499, 0.8719], ["Si", "4e", 0.3884, 0.5646, 0.6258]], "relaxed_in": "r²SCAN", "starting_structure": "a calculated one from the Alexandria database"}, "ground_state": {"method": "r²SCAN", "program": "dft", "energy_above_hull_meV_per_atom": 104, "magnetic_order": "antiferromagnetic"}, "notes_on_the_results": {"notes": ["In the calculated order, spins are opposed in half of the Fe1–Fe2 pairs at 2.83 Å and in none at 3.05 Å. An element's sites are numbered as they come in the structure. The real crystal's pattern can be another.", "It isn't an altermagnet, since a translation takes one spin's atoms to the other's, which makes the two spins' bands the same at every k-point. Of the orders that were searched, the best altermagnet lies within 4 meV per Fe of it, which is too close to rank. That compares the best order of each sort on the structure and k-points of the search's rougher runs, and so leaves out what each gains by relaxing.", "The remaining notes are on the crystal's structure and ground state.", "In its magnetic order, a distortion strains the crystal by up to 1.7% and shifts atoms by up to 0.08 Å, which is averaged out in the structure that is given."]}}